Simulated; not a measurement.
{"material": "Ca₀.₅Pb₀.₅Hf₀.₅Sn₀.₅O₃/PbTiO₃ on PbTiO₃(001)", "family": "junctions of perovskite oxides", "design": {"substrate": "PbTiO3", "face": "001", "first": "Ca0.5Pb0.5Hf0.5Sn0.5O3", "second": "PbTiO3"}, "junction": "Ca₀.₅Pb₀.₅Hf₀.₅Sn₀.₅O₃/PbTiO₃ on PbTiO₃(001)", "structure": "perovskite", "substrate": "PbTiO₃", "face": "(001)", "method": {"program": "dft", "version": "0.2.0 for most permittivities and relaxations of superlattices", "settings": "PAW at 520 eV. Each layer is relaxed in r²SCAN as a strained bulk crystal. Its band edges are those of a dielectric-dependent hybrid, which is PBE0 with its share of exact exchange set once to the inverse of the layer's electronic permittivity in r²SCAN. r²SCAN adds the shifts from a finer k-mesh and from spin–orbit coupling. The potentials at the atoms of an r²SCAN superlattice line up the two layers, whose middles are held while the interfaces relax, and the barriers are the mean of its two interfaces'."}, "check_against_measurements": {"summary": "The barrier for holes was compared with five measured junctions (Schafranek et al., 2011; Treske et al., 2015; Baniecki et al., 2017; Kim et al., 2019; Hoffmann et al., 2026), which are too few for a verdict. Two of the five are photoemission values that their authors think 0.3 and 0.4 eV too small, and two more junctions were left out since laboratories disagree. Its mean error was 0.58 eV in a value, more than the measured values' mean size of 0.34 eV, and 0.43 eV in a change between two junctions, which beats predicting no change (0.73 eV) only through one of the five. Two barriers calculated as 1.1 eV were measured as 0.16 and 0.30 eV, and one calculated as −0.54 eV as 0.15 eV. HSE06, which hadn't been chosen beforehand, did better on the same five, with 0.37 eV in a value and 0.16 eV in a change. The barrier for electrons did worse than predicting no change, with a mean error of 1.2 eV on six junctions, whose values were derived from valence offsets and gaps, or from tunnelling fits that their authors call underestimates (Kim et al., 2017 and 2019; Cho et al., 2021). Alloys and the gaps are unchecked.", "properties": {"barrier for holes": {"bar": "missed, with too few cases, an error in a change of 0.43 eV, against a bar of 0.35 and 0.73 for predicting no change, and an error in a value of 0.58 eV, against a bar of 0.17", "least_change_taken_as_resolved": "0.75 eV"}}, "failed": {"barrier for electrons": "an error in a change of 0.83 eV, against a bar of 0.13 and 0.27 for predicting no change"}}, "warnings": "An alloy is one small ordered cell, the interfaces are undoped, and the atoms don't vibrate. Whether a layer could be grown, or would relax its strain, separate or take another structure, is untested. Each bulk layer keeps a centre of inversion, so a ferroelectric is calculated unpolarised. The superlattice's free planes can polarise. In five junctions with a titanate, barring their moves in the plane changed the r²SCAN line-up by up to 0.05 eV. Relaxed in the DFT code's r²SCAN, eleven alloys' lattice constants lay from 0.1% below to 0.8% above the interpolated ones, so an alloy's strains can be out by that much. Two B cations in equal amounts are in rock-salt order, whose gap may be far from a random alloy's. The layers share an AO plane at one interface and a BO₂ plane at the other, and the barriers are the mean of the two. Those planes leave no charge even where the cations' valences differ, so any electron gas is left out.", "definitions": "The barrier for electrons is the second layer's conduction edge less the first's, and that for holes is the first's valence edge less the second's. Of the four methods, the last is the result, and the only one that the check against measurements speaks of. The substrate only sets the lattice in the plane. Strain is positive under tension, against a lattice that in an alloy is interpolated linearly between calculated ones.", "barriers_from_the_first_layer_into_the_second_eV": {"r²SCAN": {"electrons": -2.133, "holes": 0.308}, "HSE06": {"electrons": -1.963, "holes": 0.244}, "dielectric-dependent hybrid": {"electrons": -2.231, "holes": -0.079}, "that hybrid with spin–orbit coupling": {"electrons": -1.912, "holes": -0.067}}, "calculated_alignment": "between straddling and staggered, as one barrier is under 0.1 eV", "layers": [{"material": "Ca₀.₅Pb₀.₅Hf₀.₅Sn₀.₅O₃", "is_an_ordered_model_of_an_alloy": true, "strains_along_the_cell_vectors_in_the_plane_percent": [-2.42, -2.42], "principal_strains_in_the_plane_percent": [-2.42, -2.42], "strain_along_the_growth_percent": 2.3, "mean_bonds_A": {"Hf–O": 2.066, "Sn–O": 2.05}, "mean_B_O_B_angles_degrees": {"in the plane": 150.8, "across the plane": 156.5}, "electronic_permittivity_r2scan": 4.71, "share_of_exact_exchange": 0.212, "orbitals_of_the_edges_r2scan": {"valence": {"O 2p": 0.711, "Pb 6s": 0.276, "Pb 6p": 0.006}, "conduction": {"O 2s": 0.178, "O 2p": 0.095, "Hf 6s": 0.018, "Hf 5d": 0.257, "Sn 5s": 0.205, "Pb 6p": 0.243}}, "gap_eV": {"r²SCAN": 3.693, "HSE06": 4.4, "dielectric-dependent hybrid": 4.811, "that hybrid with spin–orbit coupling": 4.446}, "structure_before_relaxing_A": {"symbols": ["O", "O", "O", "O", "O", "O", "O", "O", "O", "O", "O", "O", "Hf", "Sn", "Sn", "Hf", "Ca", "Pb", "Ca", "Pb"], "cell": [[5.564, 0.0, 0.0], [0.0, 5.564, 0.0], [0.0, 0.0, 8.1824]], "positions": [[1.2519, 1.5301, -0.204581], [4.0339, 1.2519, 0.204581], [1.5301, 4.3121, -0.204581], [4.3121, 4.0339, 0.204581], [0.278171, 0.0, 2.0456], [2.503829, 2.782, 2.0456], [1.2519, 1.5301, 4.295782], [4.0339, 1.2519, 3.886619], [1.5301, 4.3121, 4.295782], [4.3121, 4.0339, 3.886619], [-0.278171, 0.0, 6.1368], [3.060171, 2.782, 6.1368], [0.0, 0.0, 0.0], [2.782, 2.782, 0.0], [0.0, 0.0, 4.0912], [2.782, 2.782, 4.0912], [2.782, 0.0, 2.0456], [0.0, 2.782, 2.0456], [2.782, 0.0, 6.1368], [0.0, 2.782, 6.1368]]}, "structure_after_relaxing_A": {"symbols": ["O", "O", "O", "O", "O", "O", "O", "O", "O", "O", "O", "O", "Hf", "Sn", "Sn", "Hf", "Ca", "Pb", "Ca", "Pb"], "cell": [[5.564, 0.0, 0.0], [-0.0, 5.564, 0.0], [-0.000685, -0.015193, 8.248373]], "positions": [[1.139593, 1.642072, 7.988966], [3.84431, 1.082828, 0.355309], [1.719005, 4.465979, 7.893064], [4.423722, 3.906734, 0.259407], [0.449743, -0.038987, 2.062498], [2.440478, 2.998375, 2.062585], [1.109598, 1.644802, 4.359974], [3.861575, 1.061188, 3.752946], [1.70174, 4.487619, 4.495427], [4.453717, 3.904004, 3.888399], [5.113572, 0.023794, 6.185876], [3.122837, 2.550432, 6.185788], [-0.0, 0.0, 0.0], [2.782, 2.782, 0.0], [-0.000342, -0.007597, 4.124187], [2.781658, 2.774403, 4.124187], [2.795235, -0.187354, 2.048185], [-0.017023, 2.655606, 2.068233], [2.76808, 0.17216, 6.200188], [0.016339, 2.893201, 6.18014]]}}, {"material": "PbTiO₃", "is_an_ordered_model_of_an_alloy": false, "strains_along_the_cell_vectors_in_the_plane_percent": [0.0, 0.0], "principal_strains_in_the_plane_percent": [-0.0, -0.0], "strain_along_the_growth_percent": -0.04, "mean_bonds_A": {"Ti–O": 1.969}, "mean_B_O_B_angles_degrees": {"in the plane": 175.1, "across the plane": 173.2}, "electronic_permittivity_r2scan": 7.59, "share_of_exact_exchange": 0.132, "orbitals_of_the_edges_r2scan": {"valence": {"O 2p": 0.735, "Pb 6s": 0.264}, "conduction": {"Ti 3d": 0.999}}, "gap_eV": {"r²SCAN": 1.869, "HSE06": 2.681, "dielectric-dependent hybrid": 2.5, "that hybrid with spin–orbit coupling": 2.467}, "structure_before_relaxing_A": {"symbols": ["O", "O", "O", "O", "O", "O", "O", "O", "O", "O", "O", "O", "Ti", "Ti", "Ti", "Ti", "Pb", "Pb", "Pb", "Pb"], "cell": [[5.564, 0.0, 0.0], [0.0, 5.564, 0.0], [0.0, 0.0, 7.869]], "positions": [[1.2519, 1.5301, -0.196717], [4.0339, 1.2519, 0.196717], [1.5301, 4.3121, -0.196717], [4.3121, 4.0339, 0.196717], [0.278211, 0.0, 1.96725], [2.503789, 2.782, 1.96725], [1.2519, 1.5301, 4.131217], [4.0339, 1.2519, 3.737783], [1.5301, 4.3121, 4.131217], [4.3121, 4.0339, 3.737783], [-0.278211, 0.0, 5.90175], [3.060211, 2.782, 5.90175], [0.0, 0.0, 0.0], [2.782, 2.782, 0.0], [0.0, 0.0, 3.9345], [2.782, 2.782, 3.9345], [2.782, 0.0, 1.96725], [0.0, 2.782, 1.96725], [2.782, 0.0, 5.90175], [0.0, 2.782, 5.90175]]}, "structure_after_relaxing_A": {"symbols": ["O", "O", "O", "O", "O", "O", "O", "O", "O", "O", "O", "O", "Ti", "Ti", "Ti", "Ti", "Pb", "Pb", "Pb", "Pb"], "cell": [[5.564, 0.0, 0.0], [0.0, 5.564, 0.0], [0.0, 0.0, 7.865504]], "positions": [[1.386644, 1.395378, 7.780727], [4.168644, 1.386622, 0.084777], [1.395356, 4.177378, 7.780727], [4.177356, 4.168622, 0.084777], [0.11745, 0.000307, 1.966376], [2.66455, 2.782307, 1.966376], [1.386644, 1.395378, 4.017528], [4.168644, 1.386622, 3.847975], [1.395356, 4.177378, 4.017528], [4.177356, 4.168622, 3.847975], [5.44655, -0.000307, 5.899128], [2.89945, 2.781693, 5.899128], [-0.0, 0.0, 0.0], [2.782, 2.782, 0.0], [-0.0, 0.0, 3.932752], [2.782, 2.782, 3.932752], [2.786169, -0.000458, 1.966376], [-0.004169, 2.781542, 1.966376], [2.777831, 0.000458, 5.899128], [0.004169, 2.782458, 5.899128]]}}], "superlattice": {"thicknesses_A": {"Ca₀.₅Pb₀.₅Hf₀.₅Sn₀.₅O₃": 22.7, "PbTiO₃": 25.6}, "atoms_held": [1, 3, 6, 8, 11, 14, 17, 20, 23, 26, 29, 31, 34, 36, 39, 42, 45, 48, 51, 53, 56, 59, 63, 66, 70, 73, 76, 79, 82, 85, 89, 92, 95, 98, 102, 105, 108, 111, 115, 118], "structure_before_relaxing_A": {"symbols": ["O", "O", "O", "O", "O", "O", "O", "O", "O", "O", "O", "O", "O", "O", "O", "O", "O", "O", "O", "O", "O", "O", "O", "O", "O", "O", "O", "O", "O", "O", "O", "O", "O", "Hf", "Hf", "Hf", "Sn", "Sn", "Sn", "Sn", "Sn", "Hf", "Hf", "Hf", "Ca", "Ca", "Ca", "Pb", "Pb", "Pb", "Ca", "Ca", "Pb", "Pb", "Pb", "O", "O", "O", "O", "O", "O", "O", "O", "O", "O", "O", "O", "O", "O", "O", "O", "O", "O", "O", "O", "O", "O", "O", "O", "O", "O", "O", "O", "O", "O", "O", "O", "O", "O", "O", "O", "O", "O", "O", "Ti", "Ti", "Ti", "Ti", "Ti", "Ti", "Ti", "Ti", "Ti", "Ti", "Ti", "Ti", "Ti", "Pb", "Pb", "Pb", "Pb", "Pb", "Pb", "Pb", "Pb", "Pb", "Pb", "Pb", "Pb", "Pb"], "cell": [[5.564, 0.0, 0.0], [-0.0, 5.564, 0.0], [-0.001884, -0.041781, 48.245914]], "positions": [[1.138394, 1.615484, 47.986507], [1.139593, 1.642072, 7.988966], [1.138908, 1.626879, 16.237339], [3.843625, 1.067635, 8.603682], [3.84294, 1.052442, 16.852055], [1.717806, 4.439391, 47.890605], [1.719005, 4.465979, 7.893064], [1.71832, 4.450786, 16.141437], [4.423037, 3.891541, 8.50778], [4.422352, 3.876348, 16.756153], [0.449743, 5.525013, 2.062498], [0.449058, 5.50982, 10.310871], [0.448373, 5.494627, 18.559244], [2.440478, 2.998375, 2.062585], [2.439793, 2.983182, 10.310958], [2.439108, 2.967989, 18.559331], [1.109598, 1.644802, 4.359974], [1.108913, 1.629609, 12.608347], [1.108228, 1.614416, 20.85672], [3.861575, 1.061188, 3.752946], [3.86089, 1.045995, 12.001319], [3.860205, 1.030802, 20.249692], [1.70174, 4.487619, 4.495427], [1.701055, 4.472426, 12.7438], [1.70037, 4.457233, 20.992173], [4.453717, 3.904004, 3.888399], [4.453032, 3.888811, 12.136772], [4.452347, 3.873618, 20.385145], [5.113572, 0.023794, 6.185876], [5.112887, 0.008601, 14.434249], [3.122837, 2.550432, 6.185788], [3.122152, 2.535239, 14.434161], [3.121467, 2.520046, 22.682534], [-0.0, 0.0, -0.0], [5.563315, 5.548807, 8.248373], [5.56263, 5.533614, 16.496746], [2.781315, 2.766807, 8.248373], [2.78063, 2.751614, 16.496746], [5.563658, 5.556403, 4.124187], [5.562973, 5.54121, 12.37256], [5.562288, 5.526017, 20.620933], [2.781658, 2.774403, 4.124187], [2.780973, 2.75921, 12.37256], [2.780288, 2.744017, 20.620933], [2.795235, 5.376646, 2.048185], [2.79455, 5.361453, 10.296558], [2.793865, 5.34626, 18.544931], [5.546977, 2.655606, 2.068233], [5.546292, 2.640413, 10.316606], [5.545607, 2.62522, 18.564979], [2.76808, 0.17216, 6.200188], [2.767395, 0.156967, 14.448561], [0.016339, 2.893201, 6.18014], [0.015654, 2.878008, 14.428513], [0.014969, 2.862815, 22.676886], [1.38476, 1.353597, 24.564625], [1.38476, 1.353597, 32.430129], [1.38476, 1.353597, 40.295633], [4.16676, 1.344841, 24.734179], [4.16676, 1.344841, 32.599683], [4.16676, 1.344841, 40.465187], [4.168644, 1.386622, 0.084777], [1.393472, 4.135597, 24.564625], [1.393472, 4.135597, 32.430129], [1.393472, 4.135597, 40.295633], [4.175472, 4.126841, 24.734179], [4.175472, 4.126841, 32.599683], [4.175472, 4.126841, 40.465187], [4.177356, 4.168622, 0.084777], [0.115566, 5.522526, 26.615778], [0.115566, 5.522526, 34.481282], [0.115566, 5.522526, 42.346786], [2.662666, 2.740526, 26.615778], [2.662666, 2.740526, 34.481282], [2.662666, 2.740526, 42.346786], [1.38476, 1.353597, 28.66693], [1.38476, 1.353597, 36.532434], [1.38476, 1.353597, 44.397938], [4.16676, 1.344841, 28.497377], [4.16676, 1.344841, 36.362881], [4.16676, 1.344841, 44.228385], [1.393472, 4.135597, 28.66693], [1.393472, 4.135597, 36.532434], [1.393472, 4.135597, 44.397938], [4.175472, 4.126841, 28.497377], [4.175472, 4.126841, 36.362881], [4.175472, 4.126841, 44.228385], [5.444666, 5.521912, 22.683026], [5.444666, 5.521912, 30.54853], [5.444666, 5.521912, 38.414034], [5.444666, 5.521912, 46.279538], [2.897566, 2.739912, 30.54853], [2.897566, 2.739912, 38.414034], [2.897566, 2.739912, 46.279538], [5.562116, 5.522219, 24.649402], [5.562116, 5.522219, 32.514906], [5.562116, 5.522219, 40.38041], [2.780116, 2.740219, 24.649402], [2.780116, 2.740219, 32.514906], [2.780116, 2.740219, 40.38041], [2.782, 2.782, 0.0], [5.562116, 5.522219, 28.582154], [5.562116, 5.522219, 36.447658], [5.562116, 5.522219, 44.313162], [2.780116, 2.740219, 28.582154], [2.780116, 2.740219, 36.447658], [2.780116, 2.740219, 44.313162], [2.784285, 5.521761, 26.615778], [2.784285, 5.521761, 34.481282], [2.784285, 5.521761, 42.346786], [5.557947, 2.739761, 26.615778], [5.557947, 2.739761, 34.481282], [5.557947, 2.739761, 42.346786], [2.775947, 5.522677, 22.683026], [2.775947, 5.522677, 30.54853], [2.775947, 5.522677, 38.414034], [2.775947, 5.522677, 46.279538], [0.002285, 2.740677, 30.54853], [0.002285, 2.740677, 38.414034], [0.002285, 2.740677, 46.279538]]}, "structure_after_relaxing_A": {"symbols": ["O", "O", "O", "O", "O", "O", "O", "O", "O", "O", "O", "O", "O", "O", "O", "O", "O", "O", "O", "O", "O", "O", "O", "O", "O", "O", "O", "O", "O", "O", "O", "O", "O", "Hf", "Hf", "Hf", "Sn", "Sn", "Sn", "Sn", "Sn", "Hf", "Hf", "Hf", "Ca", "Ca", "Ca", "Pb", "Pb", "Pb", "Ca", "Ca", "Pb", "Pb", "Pb", "O", "O", "O", "O", "O", "O", "O", "O", "O", "O", "O", "O", "O", "O", "O", "O", "O", "O", "O", "O", "O", "O", "O", "O", "O", "O", "O", "O", "O", "O", "O", "O", "O", "O", "O", "O", "O", "O", "O", "Ti", "Ti", "Ti", "Ti", "Ti", "Ti", "Ti", "Ti", "Ti", "Ti", "Ti", "Ti", "Ti", "Pb", "Pb", "Pb", "Pb", "Pb", "Pb", "Pb", "Pb", "Pb", "Pb", "Pb", "Pb", "Pb"], "cell": [[5.564, 0.0, 0.0], [0.0, 5.564, 0.0], [-0.001884, -0.041781, 48.245914]], "positions": [[1.207229, 1.629776, 48.173329], [1.139593, 1.642072, 7.988966], [1.129028, 1.631675, 16.250954], [3.843625, 1.067635, 8.603682], [3.824734, 1.035247, 16.830166], [1.66559, 4.334491, 48.179055], [1.719005, 4.465979, 7.893064], [1.72084, 4.455201, 16.151346], [4.423037, 3.891541, 8.50778], [4.436968, 3.855452, 16.709094], [0.426581, 5.552839, 2.123843], [0.449058, 5.50982, 10.310871], [0.392136, 5.482217, 18.53155], [2.489434, 2.939547, 2.059753], [2.439793, 2.983182, 10.310958], [2.491188, 2.951895, 18.538049], [1.094202, 1.645978, 4.380788], [1.108913, 1.629609, 12.608347], [1.071298, 1.651617, 20.7618], [3.846589, 1.052029, 3.760554], [3.86089, 1.045995, 12.001319], [3.875962, 1.017696, 20.253615], [1.687313, 4.477329, 4.49749], [1.701055, 4.472426, 12.7438], [1.732558, 4.467597, 20.752618], [4.435311, 3.904193, 3.904565], [4.453032, 3.888811, 12.136772], [4.491533, 3.833017, 20.518388], [5.102596, 0.028195, 6.198727], [5.112887, 0.008601, 14.434249], [3.119785, 2.54287, 6.191953], [3.122152, 2.535239, 14.434161], [2.98855, 2.726584, 22.700981], [0.015203, -0.038702, 0.097794], [5.563315, 5.548807, 8.248373], [5.545316, 5.534222, 16.479397], [2.781315, 2.766807, 8.248373], [2.783327, 2.748141, 16.48223], [5.546739, 5.555494, 4.156055], [5.562973, 5.54121, 12.37256], [5.573297, 5.516539, 20.582468], [2.775454, 2.764023, 4.138747], [2.780973, 2.75921, 12.37256], [2.773003, 2.709795, 20.594241], [2.787978, 5.349513, 2.026236], [2.79455, 5.361453, 10.296558], [2.746262, 5.345476, 18.527187], [5.536295, 2.660848, 2.059082], [5.546292, 2.640413, 10.316606], [5.555497, 2.645701, 18.567019], [2.759901, 0.167445, 6.200553], [2.767395, 0.156967, 14.448561], [0.013589, 2.889639, 6.187083], [0.015654, 2.878008, 14.428513], [-0.092947, 2.758072, 22.761827], [1.473684, 1.354592, 24.62469], [1.38476, 1.353597, 32.430129], [1.369361, 1.427005, 40.297017], [4.267666, 1.402897, 24.754427], [4.16676, 1.344841, 32.599683], [4.181206, 1.407533, 40.452468], [3.908369, 1.222184, 0.377601], [1.485267, 4.169293, 24.582366], [1.393472, 4.135597, 32.430129], [1.411264, 4.209641, 40.290829], [4.244425, 4.150134, 24.729968], [4.175472, 4.126841, 32.599683], [4.167869, 4.192243, 40.449919], [4.286549, 3.983693, 0.268813], [0.16792, 5.52756, 26.632787], [0.115566, 5.522526, 34.481282], [0.118157, 5.61893, 42.345257], [2.823431, 2.779498, 26.634642], [2.662666, 2.740526, 34.481282], [2.670635, 2.852126, 42.34547], [1.468853, 1.343684, 28.650585], [1.38476, 1.353597, 36.532434], [1.381633, 1.439876, 44.393011], [4.255427, 1.383825, 28.53837], [4.16676, 1.344841, 36.362881], [4.209597, 1.440398, 44.211167], [1.473292, 4.162403, 28.656613], [1.393472, 4.135597, 36.532434], [1.413021, 4.217019, 44.419307], [4.248436, 4.126399, 28.554723], [4.175472, 4.126841, 36.362881], [4.16033, 4.217072, 44.231861], [5.508774, 5.560104, 22.699086], [5.546418, 5.536286, 30.555477], [5.444666, 5.521912, 38.414034], [5.420222, 5.645148, 46.261015], [2.9319, 2.745657, 30.558123], [2.897566, 2.739912, 38.414034], [2.954029, 2.80263, 46.301829], [5.454094, 5.533679, 24.657904], [5.562116, 5.522219, 32.514906], [5.564909, 5.429129, 40.366646], [2.694667, 2.72786, 24.666018], [2.780116, 2.740219, 32.514906], [2.791803, 2.645753, 40.385637], [2.759654, 2.728725, 0.1296], [5.450411, 5.521331, 28.590863], [5.562116, 5.522219, 36.447658], [5.563671, 5.419119, 44.298112], [2.674563, 2.737902, 28.600877], [2.780116, 2.740219, 36.447658], [2.808613, 2.62575, 44.350844], [2.58084, 5.488696, 26.641987], [2.784285, 5.521761, 34.481282], [2.782328, 5.302417, 42.337381], [5.349154, 2.728266, 26.648327], [5.557947, 2.739761, 34.481282], [5.595965, 2.532051, 42.329662], [2.654354, 5.476192, 22.74032], [2.62416, 5.511642, 30.571099], [2.775947, 5.522677, 38.414034], [2.783561, 5.324513, 46.263262], [-0.130464, 2.728493, 30.561941], [0.002285, 2.740677, 38.414034], [0.022161, 2.594415, 46.214404]]}}, "run_times": ["r²SCAN relaxation of a strained layer in the DFT code, 4 runs (20 atoms): 33 to 157 s each on 16 vCPUs (AMD EPYC, Intel Xeon).", "r²SCAN bands and permittivity of a strained layer in the DFT code, 2 runs (20 atoms): 92 to 102 s each on 16 vCPUs (AMD EPYC, Intel Xeon).", "r²SCAN, HSE06, dielectric-dependent hybrid and spin–orbit levels of a strained layer in the DFT code, 2 runs (20 atoms): 115 to 337 s each on 16 vCPUs (AMD EPYC, Intel Xeon).", "r²SCAN relaxation of the superlattice (120 atoms): 568 s on 16 vCPUs (Intel Xeon)."]}